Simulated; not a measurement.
{"formula": "Sc2CoSi2", "space_group": "C2/m", "property": "barrier to an atom's migration", "of": {"atom": "Sc", "mechanism": "interstitial", "path": "the easiest that leads in all three directions"}, "method": {"name": "r²SCAN in a supercell, on paths from nudged elastic bands in the learned potential PET-OMat", "program": "The DFT code, with UPET 0.3.1 and ASE 3.30 for the paths", "known_error": ""}, "notes": ["The barrier is the least energy, above the lowest form of one isolated interstitial, at which the hops that were found join into one network in three directions. The energy to make the interstitial, its binding to other defects, and zero-point motion are left out.", "The supercell has 60 atoms and repeats every 7.7 Å, with the crystal's lattice held. The interstitial is neutral, since the crystal is a metal.", "The potential's own figures and the hops' lengths come from structures that the learned potential PET-OMat relaxed and DFT didn't. The potential was trained on PBE.", "The search follows a limited number of forms and hops, and can miss a lower path.", "Fixed settings of the search for hops, unless a run says otherwise: BFGS relaxes the defect's forms to 0.015 eV/Å or for 150 steps, whichever comes first. Each hop is first relaxed halfway along, in up to 5 of the roomiest ways past the atoms in between. Only hops that may bear on a barrier, and a few more, get a band, by one of those ways. Another way gets one only if its middle lies below that band's top, so a lower way can be missed. A band starts with 5 to 9 images between its ends, and has springs of 1 eV/Å² and the improved tangent. FIRE moves it to 0.3 eV/Å or for 25 steps, and then, with its top image climbing and looser limits for the others, to 0.04 eV/Å or for 80 steps. A band that passes a resting place is split there. A top image that hasn't settled is then moved on its own, by BFGS. A hop is given up if its ends relax to other places, if over 0.12 eV/Å is left on its top image, or if an atom jumps over 2.2 Å between images. In a larger cell BFGS relaxes each form and saddle to 0.01 eV/Å or for 110 steps, with a saddle kept from moving along its unstable mode, or along its band if none is found. It counts as lost there if its fastest atom's distance to one of its 4 nearest neighbours changes by over 0.3 Å. Any band still running 120 minutes into the search is stopped, and so is any relaxation at 180 minutes.", "Fixed settings of the denser bands in PET-OMat: up to 12 hops that still have no saddle, and may decide the easiest path or the barrier that was asked for, get such bands from two starts, and keep the lower. Those have 7 to 35 images between their ends, whatever number the run has set, and springs of 5 eV/Å². FIRE moves them whole for up to 250 steps, and only then do their top images climb, by BFGS. They are given up 220 minutes into the search, and in this potential the search's other two limits on time are 180 minutes longer than usual.", "Fixed settings of DFT's correction of a hop: it takes up to 10 quasi-Newton steps, which start from the potential's force constants and move no atom over 0.2 Å. They end once the next is predicted to change the energy by under 0.02 eV, or 0.06 after the last that is allowed, and that change is added. A saddle whose first forces reach 0.15 eV/Å (rms) is also tested by a step off it, if any step is left.", "The remaining notes are on the crystal's structure and ground state.", "r²SCAN puts the magnetic metals Cr, Fe and Co too low in energy beside many of their compounds, so one that has been made can seem unstable, most of all where that element is among its competing phases.", "r²SCAN can give a metal moments that are too large, or that the real one lacks, and can choose the wrong order."], "caution": "Some of these results are doubtful; see the notes after them.", "values": {"barrier_in_all_three_directions_eV": 3.74, "hops_calculated_in_DFT": [{"between": "form B and form B", "length_Å": 2.69, "direction": "in the ac plane", "saddle_above_the_lowest_form_eV": 3.08}, {"between": "form A and form C", "atoms_move_by_Å": [3.07, 2.54], "saddle_above_the_lowest_form_eV": 3.74}], "neighbours_of_the_atom_that_moves_farthest": {"at_the_limiting_saddle": "3 Sc at 2.25 to 2.48 Å and 3 Si at 2.39 to 2.77 Å", "nearest_other_atom_there": "Sc at 3.13 Å", "nearest_Sc_when_it_is_on_its_lattice_site": "7 at 3.19 to 3.56 Å"}, "by_the_learned_potential_alone": {"barrier_in_all_three_directions_without_size_correction_eV": 3.54, "energies_along_the_limiting_hop_without_size_correction_eV": [0.0, 0.08, 0.36, 0.76, 1.18, 1.33, 1.0, 0.52, 0.17, 0.14, 0.52, 1.16, 1.96, 2.66, 3.23, 3.54, 3.42, 2.86, 2.18, 1.57, 0.87, 0.26, 0.2, 0.48, 1.04, 1.34, 0.97, 0.48, 0.17, 0.07, 0.31, 0.77, 1.32, 1.72, 1.77, 1.53, 1.48], "limiting_hop_bows_by_Å": 2.6}}, "structure": {"cell": {"a": 9.822, "b": 3.961, "c": 9.418, "beta": 118.83}, "sites": [["Sc", "4i", 0.0009, 0, 0.3284], ["Sc", "4i", 0.1852, 0, 0.103], ["Co", "4i", 0.2728, 0, 0.6256], ["Si", "4i", 0.3543, 0, 0.432], ["Si", "4i", 0.4915, 0, 0.1256]], "relaxed_in": "r²SCAN", "starting_structure": "a calculated one from the Materials Project"}, "ground_state": {"method": "r²SCAN", "program": "dft", "energy_above_hull_meV_per_atom": 2, "magnetic_order": "ferrimagnetic", "kind_of_order_is_decided_in_this_method": false}, "notes_on_the_results": {"notes": ["As the potential relaxes it in this supercell, without DFT, the interstitial can rest in several forms. Form A is at (0.76, 0.00, 0.14), with 1 Co at 2.51 Å, 4 Sc at 2.58 to 2.78 Å and 4 Si at 2.61 to 2.77 Å. Form B, which is 1.16 eV higher, is at (0.10, 0.50, 0.66), with 3 Si at 2.41 to 2.63 Å, 3 Sc at 2.51 to 2.61 Å and 3 Co at 2.62 to 2.96 Å (2 atoms of Co and Si have moved up to 1.3 Å). Form C, which is 1.47 eV higher, is at (0.46, 0.00, 0.13), with 1 Co at 2.58 Å, 2 Si at 2.60 to 2.67 Å and 5 Sc at 2.78 to 2.96 Å (1 atom of Si has moved 2.3 Å).", "The path passes a resting place that DFT didn't calculate, and that the potential, on a structure that it alone relaxed, puts within 0.07 eV of the lowest form. If DFT had it lower than that form, the barrier would be higher by the difference. The path also needs 3 other kinds of hop, with lower saddles, which this calculation left to the potential. As the potential relaxes it, the path of the 3.74 eV hop bows 2.6 Å, so there may be other ways between its ends, which weren't followed.", "The barrier isn't corrected for the strain between the defect and its periodic copies, which is often worth 0.1 eV. The potential's correction, from a cell of 300 atoms (15.9 Å), wasn't applied, since not every form and saddle could be followed into that cell.", "In the potential, and before any correction for the cell's size, the limiting hop has a resting place on the way, 3.47 eV below the saddle.", "The supercell's net moment is 2.2 μB with the interstitial at rest, and 6.1 at the saddle. Each was started from one pattern of spins, and other states of the spins or orbitals, which weren't searched, could shift the barrier.", "On the potential's interstitial and saddle, r²SCAN found forces of 0.13 eV/Å (rms). Relaxing them in r²SCAN moved atoms by up to 0.51 Å. That took 1 step for the interstitial and 6 steps for the saddle.", "Of 34 candidate hops, the potential has a finished band for 31. The search dropped 3 of the 34 beforehand, for lying over about 5 eV halfway or for sliding to another resting place. With no correction for the cell's size, it has the limiting hop's top at 3.54 eV. The lowest hops that this calculation left to the potential are one from form A to form A, in which 2 atoms move together, by 2.10 and 2.07 Å, with its top at 0.25 eV; one from form A to form A, of 3.13 Å, at 1.34 eV; one from form A to form C, of 2.42 Å in the ac plane, at 1.77 eV.", "The easiest path, which crosses the crystal along b, takes 0.38 eV with a size correction, by a calculation that rests partly on structures which only the potential relaxed.", "The potential's own barrier is rough, as any over 3 eV is, since a potential learns few cells that are so squeezed. PET-OMat takes no spins as input, and learned mostly from parallel ones.", "In the supercell the potential has 0.25 eV for the saddle that limits its own easiest path, and on the same structures, with no atom moved, a second potential, MACE-MPA-0, has 0.29 eV.", "The remaining notes are on the crystal's structure and ground state.", "The magnetic order is undecided, since the lowest states are too close to rank with confidence.", "In its magnetic order, a distortion shifts atoms by up to 0.01 Å, which is averaged out in the structure that is given."]}, "run_times": {"this_property": ["The learned potential PET-OMat, relaxations and nudged elastic bands for an interstitial's hops, then single points of the smaller cell in MACE-MPA-0 (61 atoms, at least 31 paths, minima and saddles relaxed again with 301 atoms): 2.3 h on 16 vCPUs (AMD EPYC).", "The learned potential PET-OMat, finite-difference Hessian to precondition DFT's steps, 3 runs (61 atoms): 27 to 37 s each on 4 vCPUs (AMD EPYC), summing to 1.7 min.", "r²SCAN single point, 12 runs (61 atoms, 72 k-points, spin-polarised): 4.4 to 23 min each on 16 vCPUs (Intel Xeon), summing to 2.3 h.", "Together these used 75 vCPU-hours."]}}